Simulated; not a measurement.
{"formula": "LaYSe3", "space_group": "Pmmn", "property": "phonon spectrum", "method": {"name": "harmonic phonons by finite displacements in r²SCAN+rVV10", "program": "Our DFT code for the forces and phonopy 4.13 for the interpolation, with our own scripts for the force constants and sums", "known_error": "In our tests of r²SCAN, 11 of 136 crystals with a measured structure had an imaginary mode, and in 7 crystals whose lowest mode was at 20i to 73i cm⁻¹, VASP's lay within 9 cm⁻¹ of it."}, "notes": ["The force constants are from frozen waves at 8 distinct wavevectors, on a superlattice that is at least 8 Å across.", "The LO–TO splitting is from Born charges and ε∞ found by perturbation theory in our DFT code with r²SCAN.", "The optical frequencies at Γ are without the shift of the longitudinal modes.", "The zone's boundary is listed only where a wave doubles the cell.", "The dispersion's lines are in the reciprocal axes of the conventional cell, and run from Γ up to the wave that doubles the primitive cell. A point with * is interpolated, which is least sure for the lowest branches, and can make a real mode imaginary. At ζ = 0 the longitudinal modes have their shift for that direction. On a superlattice under 10 Å across, a low mode with * can be off by half or more, as one was in our test of HfVGe.", "A negative frequency is an imaginary one.", "Wavevectors q are in the reciprocal axes of the conventional cell."], "caution": "Some of these results are doubtful; see the notes after them.", "structure": {"origin_choice": 2, "cell": {"a": 4.176, "b": 7.03, "c": 9.131}, "sites": [["La", "2a", 0.25, 0.25, 0.1503], ["Y", "2b", 0.25, 0.75, 0.3992], ["Se", "2b", 0.25, 0.75, 0.0737], ["Se", "4e", 0.25, 0.5179, 0.6638]], "relaxed_in": "r²SCAN+rVV10", "starting_structure": "a calculated one from the Alexandria database"}, "values": {"has_imaginary_modes": true, "most_imaginary_frequency_cm-1": -35, "most_imaginary_at": "Γ", "highest_frequency_cm-1": 238, "optical_frequencies_at_gamma_cm-1": [-35, -30, 70, 79, 83, 91, 92, 105, 113, 118, 120, 128, 130, 137, 138, 140, 140, 159, 169, 172, 172, 178, 180, 190, 200, 208, 208], "highest_longitudinal_frequency_at_gamma_cm-1": 238, "frequencies_at_zone_boundary_cm-1": {"q = (0, 0, 1/2)": [-34, -34, 43, 47, 50, 51, 77, 79, 80, 95, 110, 112, 116, 118, 119, 125, 136, 138, 139, 140, 168, 169, 173, 176, 180, 191, 196, 200, 222, 230], "q = (1/2, 0, 0)": [-28, -28, 70, 70, 77, 77, 91, 91, 94, 94, 114, 114, 119, 119, 137, 137, 150, 150, 155, 155, 160, 160, 176, 176, 177, 177, 197, 197, 213, 213], "q = (1/2, 0, 1/2)": [-19, -19, 72, 72, 78, 78, 90, 90, 91, 91, 119, 119, 121, 121, 132, 132, 137, 137, 151, 151, 170, 170, 176, 176, 187, 187, 192, 192, 212, 212], "q = (0, 1/2, 1/2)": [23, 23, 60, 60, 66, 66, 67, 67, 91, 91, 97, 97, 131, 131, 136, 136, 145, 145, 147, 147, 166, 166, 167, 167, 182, 182, 188, 188, 230, 230], "q = (0, 1/2, 0)": [44, 44, 50, 50, 52, 52, 70, 70, 74, 74, 114, 114, 136, 136, 136, 136, 144, 144, 145, 145, 164, 164, 166, 166, 180, 180, 192, 192, 226, 226], "q = (1/2, 1/2, 0)": [44, 44, 66, 66, 76, 76, 91, 91, 100, 100, 120, 120, 128, 128, 140, 140, 154, 154, 163, 163, 163, 163, 179, 179, 182, 182, 185, 185, 190, 190], "q = (1/2, 1/2, 1/2)": [48, 48, 67, 67, 76, 76, 86, 86, 99, 99, 120, 120, 120, 120, 146, 146, 155, 155, 161, 161, 167, 167, 179, 179, 183, 183, 186, 186, 187, 187]}, "dispersion_cm-1": {"(ζ, 0, 0)": {"ζ = 0": [-35, -30, 0, 0, 0, 70, 79, 85, 91, 92, 105, 113, 118, 120, 128, 130, 137, 138, 140, 150, 159, 169, 172, 178, 180, 190, 200, 208, 208, 238], "ζ = 1/4*": [-30, -23, 45, 52, 76, 83, 91, 93, 93, 101, 106, 111, 116, 122, 126, 126, 131, 144, 152, 160, 162, 163, 171, 175, 177, 181, 194, 203, 204, 232], "ζ = 1/2": [-28, -28, 70, 70, 77, 77, 91, 91, 94, 94, 114, 114, 119, 119, 137, 137, 150, 150, 155, 155, 160, 160, 176, 176, 177, 177, 197, 197, 213, 213]}, "(0, ζ, 0)": {"ζ = 0": [-30, 0, 0, 0, 31, 70, 79, 83, 91, 92, 107, 118, 120, 123, 128, 130, 137, 138, 139, 140, 159, 169, 172, 172, 178, 190, 200, 208, 208, 228], "ζ = 1/4*": [6, 25, 32, 35, 51, 70, 76, 76, 80, 83, 100, 123, 128, 131, 131, 136, 137, 138, 144, 145, 164, 167, 170, 171, 173, 179, 202, 202, 215, 229], "ζ = 1/2": [44, 44, 50, 50, 52, 52, 70, 70, 74, 74, 114, 114, 136, 136, 136, 136, 144, 144, 145, 145, 164, 164, 166, 166, 180, 180, 192, 192, 226, 226]}, "(0, 0, ζ)": {"ζ = 0": [-35, -30, 0, 0, 0, 70, 79, 83, 91, 92, 105, 113, 118, 125, 128, 130, 137, 138, 139, 140, 159, 169, 172, 178, 180, 190, 198, 205, 208, 236], "ζ = 1/4*": [-35, -32, 25, 26, 41, 64, 68, 81, 94, 98, 109, 109, 115, 119, 126, 127, 137, 138, 139, 140, 165, 169, 172, 177, 180, 191, 197, 202, 216, 234], "ζ = 1/2": [-34, -34, 43, 47, 50, 51, 77, 79, 80, 95, 110, 112, 116, 118, 119, 125, 136, 138, 139, 140, 168, 169, 173, 176, 180, 191, 196, 200, 222, 230]}}, "density_of_states": {"bin_width_cm-1": 20, "percent_of_modes": [1, 3, 4, 11, 10, 10, 12, 12, 16, 10, 5, 2], "percent_imaginary": 2.3}, "mean_frequency_cm-1": null, "zero_point_energy_meV_per_atom": null, "vibrational_entropy_J_per_K_mol_atoms": null, "isochoric_heat_capacity_J_per_K_mol_atoms": null}, "ground_state": {"method": "r²SCAN+rVV10", "program": "our DFT code", "energy_above_hull_meV_per_atom": 51, "magnetic_order": "none"}, "notes_on_the_results": {"notes": ["There are imaginary modes at 4 of the 8 wavevectors that were calculated. The lowest calculated mode is 35i cm⁻¹ at Γ. It has 79% of its kinetic energy on Se and 20% on La, and moves the atoms mostly along b. Se moves furthest. So the crystal would distort at 0 K, unless zero-point motion prevents it. Heat can make such a structure stable, which harmonic phonons can't show.", "The sums over the modes don't count as values, since they need every mode to be real. With every imaginary mode, which is 2.3% of all, taken as a real one of the same size, the sums over the zone give a mean frequency of 128 cm⁻¹, a zero-point energy of 23.8 meV per atom, and at 298 K an entropy of 40.5 and a heat capacity of 24.0 J/(K·mol of atoms).", "The remaining notes are on the crystal's structure and ground state.", "Another structure of this formula, one from Alexandria in space group Pnma, lies 49 meV per atom below the crystal.", "At its size, the gap in r²SCAN+rVV10 is typically 20 to 40% too narrow, by our tests, and can be under half the real one."]}, "run_times": {"this_property": ["Our DFT code, r²SCAN+rVV10 single point, 44 runs: from 17 s (10 atoms, 256 k-points) to 2.7 min (20 atoms, 128 k-points) on 16 vCPUs, summing to 57 min.", "Our DFT code, r²SCAN DFPT permittivity and Born charges with their ground state (10 atoms, 96 k-points, 385-point k-mesh for the density and further k-points of its own for the field's response): 2.7 min on 16 vCPUs (Intel Xeon).", "phonopy, phonon spectrum and thermal properties from given force constants (10 atoms): 2 s on 4 vCPUs (AMD EPYC).", "phonopy, phonon density of states from given force constants (10 atoms): 1 s on 4 vCPUs (AMD EPYC).", "phonopy, phonon dispersion from given force constants (10 atoms): 1 s on 4 vCPUs (AMD EPYC).", "Together these used 16 vCPU-hours."]}}